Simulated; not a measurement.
{"material": "amorphous Zr₆₅Ta₃₅ oxide", "nominal_atomic_percent": {"O": 68.5, "Ta": 11.02, "Zr": 20.47}, "how_its_cells_were_made": "The learned potential PET-MAD-S 1.6 cooled 6 melts of about 100 atoms (starting temperature 4200 to 4500 K) at 93 to 98 K/ps, with its pressure corrected to DFT's, to 45% of their starting temperature, and then to 300 K in a few ps. VASP, in r²SCAN+rVV10 without spin, then relaxed each glass's atoms and volume at 0 K. Springs kept the hot anions from pairing. So fast a quench leaves more disorder than a real glass has, and the composition may really crystallise or unmix.", "cell": "Number 1 of 6. One cell's values scatter about the glass's.", "atoms_in_the_cell": {"O": 70, "Ta": 12, "Zr": 20}, "structure": {"method": "A learned potential's quench, last relaxed in r²SCAN+rVV10 by our DFT code.", "cubic_cell_side_angstrom": 10.94, "positions_angstrom": {"O": [[0.39, 10.23, 8.02], [4.19, 5.89, 8.29], [9.45, 3.36, 2.95], [1.55, 1.41, 6.71], [10.86, 9.32, 10.9], [7.72, 2.31, 0.36], [3.34, 3.66, 9.0], [10.06, 2.65, 6.07], [1.3, 6.29, 2.04], [10.16, 7.84, 7.97], [10.45, 0.44, 3.21], [7.67, 7.47, 1.76], [8.56, 8.97, 4.03], [0.65, 2.68, 4.12], [3.45, 8.76, 1.74], [7.84, 0.75, 3.3], [3.8, 0.52, 7.77], [10.54, 6.86, 10.56], [4.09, 1.81, 3.27], [4.0, 6.41, 2.92], [6.51, 10.86, 7.62], [6.17, 10.62, 4.76], [2.64, 4.19, 6.15], [3.34, 4.95, 0.69], [10.05, 2.98, 9.47], [4.88, 7.26, 0.23], [4.92, 4.36, 4.31], [1.76, 1.51, 9.7], [2.18, 7.61, 4.34], [6.94, 10.93, 10.27], [6.11, 8.35, 3.5], [3.83, 2.42, 0.82], [9.8, 6.5, 2.86], [2.55, 9.51, 9.01], [5.73, 0.02, 2.23], [4.3, 9.24, 6.14], [2.32, 7.61, 10.6], [4.28, 10.86, 0.14], [7.45, 5.04, 3.59], [1.96, 7.15, 7.79], [0.54, 3.77, 0.93], [1.66, 0.3, 1.44], [5.01, 1.7, 5.64], [8.23, 4.59, 6.52], [10.14, 0.97, 0.32], [0.77, 5.45, 4.64], [7.67, 8.0, 9.99], [8.12, 2.23, 8.12], [10.91, 9.03, 5.6], [6.55, 5.32, 9.42], [3.4, 10.21, 3.94], [1.29, 4.92, 9.77], [8.6, 5.16, 0.6], [8.71, 9.81, 1.48], [9.42, 6.85, 5.4], [5.7, 3.93, 6.96], [9.34, 5.3, 8.59], [7.94, 8.69, 7.19], [6.02, 4.9, 1.35], [2.49, 4.15, 3.11], [5.62, 2.59, 9.65], [5.24, 8.75, 8.85], [6.12, 2.59, 2.23], [0.03, 8.81, 2.47], [9.24, 0.22, 5.9], [0.45, 4.12, 7.38], [6.84, 6.42, 5.68], [7.26, 2.71, 4.72], [8.93, 10.42, 8.78], [4.12, 6.79, 5.71]], "Ta": [[10.83, 10.67, 1.52], [7.21, 9.5, 8.94], [2.02, 0.36, 8.31], [7.39, 9.83, 2.87], [5.25, 4.18, 8.71], [5.14, 0.02, 6.46], [6.56, 4.5, 5.29], [2.93, 6.74, 1.3], [9.76, 9.72, 6.9], [9.35, 3.52, 7.66], [5.91, 1.43, 3.93], [1.1, 3.01, 5.9]], "Zr": [[5.76, 1.44, 0.32], [0.36, 4.42, 2.89], [8.61, 6.66, 7.16], [0.17, 7.61, 4.18], [10.27, 4.84, 10.4], [8.75, 1.3, 9.88], [2.88, 5.59, 4.55], [9.41, 1.66, 4.31], [7.79, 3.79, 1.86], [7.86, 7.01, 3.92], [3.89, 7.73, 7.47], [2.25, 3.26, 10.75], [4.12, 8.4, 4.08], [6.67, 6.46, 0.21], [3.49, 0.13, 2.2], [3.94, 9.0, 10.54], [4.37, 3.89, 2.28], [0.66, 8.3, 9.34], [2.2, 5.13, 8.04], [9.67, 7.84, 1.19]]}}, "density": {"method": "The volume that VASP's r²SCAN+rVV10 gave after the learned potential's quench.", "known_error": "It was 4% from the measured density (root mean square) in 45 oxide glasses and dense films.", "g_per_cm3": 6.49}, "thermal_conductivity": {"method": "Calculated by the harmonic theory of Allen and Feldman, in r²SCAN+rVV10 without spin, by our plane-wave PAW DFT code. That relaxed the cell's atoms again at its volume, to 0.003 eV/Å, and found its force constants by perturbation theory, at 500 eV and Γ. They were interpolated to 4×4×4 wavevectors, with the long-ranged forces of the Born charges. A mode's diffusivity sums its couplings to the others by the heat flux, and we gave that sum's delta function a Gaussian's standard deviation of 1.1 meV, which is four spacings of the lower half of the modes. The modes have Bose–Einstein statistics, and the structure is frozen at every temperature. Anharmonicity, the long free paths of sound waves, any electrons' heat and a film's interfaces are left out.", "known_error": "It usually reads low, and it failed its check on films. For about 55 bulk oxide glasses at room temperature, it gave a median 0.8 of the measured value, and 0.65 to 1.1 for eight in ten. About a quarter of those were measured as diffusivities, which we multiplied by our own heat capacities. For 19 oxide and nitride films the median was 0.8 too, but that range was 0.5 to 1.6, and it predicted the changes between one laboratory's films no better than assuming none. In–Zn and In–Ga–Zn oxides read 0.45 to 0.75, and no oxide of Hf or Zr could be checked. Other temperatures are nearly unchecked, and the cold values can be much lower still, as Si₃N₄'s was at 100 K.", "at_300_k_w_per_m_k": 0.865, "along_x_y_and_z_at_300_k_w_per_m_k": [0.832, 0.894, 0.87], "by_temperature_w_per_m_k": {"100 K": 0.411, "150 K": 0.581, "200 K": 0.707, "250 K": 0.799, "300 K": 0.865, "400 K": 0.95, "500 K": 0.997, "600 K": 1.03}}, "dielectric_response": {"method": "Perturbation theory in r²SCAN+rVV10 by our DFT code, on a shifted 2×2×2 mesh, with the ions' part from the harmonic modes at Γ. One soft mode can dominate that part in a cell.", "known_error": "These weren't themselves checked against measurements. In 356 oxide cells both constants were a median 2% above those of a method in VASP, whose static constant erred by about 25% against measured oxides. That one was 1.6 to 1.8 times too high for five of nine films with much La or Zr, and only 0.4 to 0.6 of the four highest measured constants, those of Nb₂O₅, SrTa₂O₆, LaLuO₃ and a bismuth borate.", "electronic_dielectric_constant": 4.57, "static_dielectric_constant": 22.3, "mean_born_charges_e": {"O": -2.55, "Ta": 6.01, "Zr": 5.32}}, "run_times": ["r²SCAN+rVV10 relaxation, perturbation theory with a field and Allen–Feldman sums in our DFT code (102 atoms): 566 s on 16 vCPUs (AMD EPYC)."]}